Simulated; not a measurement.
{"formula": "AgCrTiS4", "space_group": "P2", "property": "band gap", "method": {"name": "HSE06, without phonons or spin–orbit coupling", "program": "dft", "known_error": "In our tests on 44 magnetic insulators of 3d metals, HSE06 missed the measured gap, mostly an edge of absorption, by 0.7 eV on average, and was usually too wide."}, "notes": ["Whether the gap is direct is judged in the zone of the magnetic cell, which is twice as large as the crystal's primitive cell and folds its bands.", "HSE06 can open a false gap in a magnetic chalcogenide, pnictide or intermetallic compound of V, Cr, Fe, Co or Ni that is really a metal, or make a real gap far too wide: in one of our tests three times the measured one.", "The remaining notes are on the crystal's structure and ground state.", "r²SCAN can choose the wrong magnetic order, or give one to a crystal that really has none."], "values": {"band_gap_eV": 1.17, "gap_type": "indirect, but nearly direct", "least_direct_gap_eV": 1.19}, "structure": {"cell": {"a": 5.994, "b": 6.936, "c": 6.457, "beta": 93.1}, "sites": [["Ag", "1a", 0, 0, 0], ["Ag", "1a", 0, 0.4867, 0], ["Cr", "1b", 0, 0.4827, 0.5], ["Cr", "1d", 0.5, 0.2267, 0.5], ["Ti", "1b", 0, 0.9888, 0.5], ["Ti", "1d", 0.5, 0.7178, 0.5], ["S", "2e", 0.1786, 0.7289, 0.7163], ["S", "2e", 0.1825, 0.2332, 0.7127], ["S", "2e", 0.321, 0.4753, 0.2893], ["S", "2e", 0.3246, 0.9783, 0.2885]], "relaxed_in": "r²SCAN", "starting_structure": "a calculated one from the Alexandria database"}, "ground_state": {"method": "r²SCAN", "program": "dft", "energy_above_hull_meV_per_atom": 17, "band_gap_eV": 0.62, "magnetic_order": "antiferromagnetic"}, "notes_on_the_results": {"notes": ["The remaining notes are on the crystal's structure and ground state.", "Another structure of this formula, one from the Materials Project in space group I2_12_12_1, lies 13 meV per atom below the crystal."]}, "run_times": {"this_property": ["HSE06 single point with band energies (28 atoms, 16 k-points, bands at 3 k-points, spin-polarised): 73 s on 32 vCPUs (AMD EPYC)."]}}